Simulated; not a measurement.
{"formula": "LaGeSi", "space_group": "Imma", "property": "relaxed structure and formation energy", "method": {"name": "r²SCAN", "program": "dft", "known_error": "On alloys and other crystals with few anions or none in our tests, it missed measured formation enthalpies by 0.05 eV per atom and volumes by 1.5% on average. Its competing phases and elements may have used any of our builds. Put on one zero, their energies agreed within 0.13 meV per atom in nine of ten, but about one magnetic run in fifty ended in another state."}, "notes": ["A learned potential took the relaxation's first steps, and DFT finished it. No distortion of lower symmetry was looked for, except any that an order of spins or orbitals brings, so the crystal may be unstable against one.", "The hull is built from a list of measured and predicted phases of these elements, in the same method. Most of those were relaxed by a learned potential and then loosely by DFT, which in a few left the potential's cell as it was.", "The states at the Fermi level are averaged over about 0.1 eV.", "The formation energy is relative to double hcp La, diamond Ge and diamond Si.", "Our list of phases has no other structure of this formula, so none was compared."], "values": {"formation_energy_eV_per_atom": -0.721, "energy_above_hull_meV_per_atom": 17, "cohesive_energy_eV_per_atom": 4.88, "band_gap_eV": 0.0, "states_at_fermi_level_per_eV_per_atom": 0.47, "unenhanced_sommerfeld_coefficient_mJ_per_K2_per_mol_of_atoms": 1.12, "density_g_per_cm3": 5.79, "volume_Å3_per_atom": 22.91, "magnetic_order": "none", "dimensions_of_bonding": 3, "is_polar": false, "nearest_neighbours_Å": {"Ge–Si": 2.41, "Si–Si": 2.41, "La–Si": 3.19}, "neighbours": {"La": "6 Si (2 at 3.19 and 4 at 3.34 Å) and 6 Ge (2 at 3.25 and 4 at 3.33 Å)", "Ge": "1 Si at 2.41 Å, 2 Ge at 2.56 Å and 6 La (2 at 3.25 and 4 at 3.33 Å)", "Si": "2 Si at 2.41 Å, 1 Ge at 2.41 Å and 6 La (2 at 3.19 and 4 at 3.34 Å)"}, "lowest_mixture_of_other_formulas": [{"formula": "La3Ge5", "space_group": "Fdd2", "share_of_atoms": 0.533, "formation_energy_eV_per_atom": -0.855, "structure_is_from": "the Materials Project"}, {"formula": "LaSi2", "space_group": "I4_1/amd", "share_of_atoms": 0.4, "formation_energy_eV_per_atom": -0.705, "structure_is_from": "the Materials Project"}, {"formula": "Si", "share_of_atoms": 0.067}], "energy_above_that_mixture_meV_per_atom": 17}, "structure": {"cell": {"a": 4.327, "b": 4.47, "c": 14.213}, "sites": [["La", "4e", 0, 0.25, 0.1267], ["Ge", "4e", 0, 0.25, 0.5436], ["Si", "4e", 0, 0.25, 0.713]], "relaxed_in": "r²SCAN", "before_relaxation": {"source": "a calculated one from the Open Quantum Materials Database", "space_group": "Imma", "cell": {"a": 4.272, "b": 4.413, "c": 14.596}, "sites": [["La", "4e", 0, 0.25, 0.1281], ["Ge", "4e", 0, 0.25, 0.5446], ["Si", "4e", 0, 0.25, 0.7127]]}}, "notes_on_the_results": {"notes": ["The relaxed crystal is itself among the listed phases, one from OQMD.", "No lower state came from starting with parallel or opposed spins."]}, "run_times": {"relaxation_and_ground_state": ["The learned potential PET-MAD, first guess at the structure, which DFT may not use (6 atoms): 16 s on 4 vCPUs (Intel Xeon).", "r²SCAN single point, 9 runs: from 5 s (6 atoms, 240 k-points, light settings) to 16 s (6 atoms, 720 k-points) on 4 vCPUs (AMD EPYC), summing to 92 s.", "r²SCAN single point, 3 runs (12 atoms, 120 k-points, spin-polarised, light settings): 7 to 9 s each on 16 vCPUs (AMD EPYC), summing to 25 s.", "r²SCAN relaxation (6 atoms, 288 k-points, 8 steps): 20 s on 4 vCPUs (AMD EPYC).", "r²SCAN relaxation (6 atoms, 720 k-points, 5 steps): 18 s on 16 vCPUs (AMD EPYC).", "r²SCAN single point with band energies (6 atoms, 336 k-points, bands at 296 k-points): 8 s on 16 vCPUs (AMD EPYC).", "Together these used 22 vCPU-minutes."]}}